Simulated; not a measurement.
{"formula": "La3CoWO6S3", "space_group": "P6_3/m", "property": "point defect", "of": {"defect": "F on S's site"}, "method": {"name": "r²SCAN supercell at one k-point, searched from several starting structures in PBEsol, corrected for its size, and set against HSE06's band edges", "program": "VASP 6.6.1, with our DFT code for the band edges and the permittivity, and pydefect 0.10.1 for the correction"}, "notes": ["Charges from +1 to −1 were calculated, in a supercell of 84 atoms whose images lie 10.9 Å apart. There, at one mean-value k-point, away from Γ, VASP relaxed eleven defect structures with PBEsol, and then, with r²SCAN, the best at each charge that the defect held. A relaxation stops, often at its first step in the second functional, once it is predicted to gain under 4 meV more in the first or 8 meV in the second, and that gain is counted. One that runs out of steps may have up to 50 meV left. The size correction (after Kumagai and Oba) uses a static permittivity of 22 to 25 by axis.", "Each charge's spin was chosen at a k-point that splits degenerate levels, and in PBEsol unless another came close there, so a higher one may be the true one. Only the nearest neighbours are listed, so longer bonds may be left out. The host's Co may turn high-spin beside a defect, which wasn't sought, so lower states may have been missed.", "The remaining notes are on the crystal's structure and ground state.", "The gap in r²SCAN is typically 20 to 30% too narrow, by our tests."], "caution": "Some of these results are doubtful; see the notes after them.", "values": {"stable_charges": null, "transition_levels": null, "formation_energy_with_fermi_level_at_valence_band_top_eV": null, "formation_energy_with_fermi_level_in_mid_gap_eV": null}, "structure": {"cell": {"a": 9.385, "c": 5.539}, "sites": [["La", "6h", 0.4055, 0.09, 0.25], ["Co", "2b", 0, 0, 0], ["W", "2c", "1/3", "2/3", 0.25], ["O", "12i", 0.1626, 0.5265, 0.0259], ["S", "6h", 0.0441, 0.8318, 0.25]], "relaxed_in": "r²SCAN", "starting_structure": "a calculated one from the Alexandria database"}, "ground_state": {"method": "r²SCAN", "program": "our DFT code", "energy_above_hull_meV_per_atom": 0, "magnetic_order": "none"}, "notes_on_the_results": {"notes": ["The band edges are HSE06's, by our DFT code, 2.0 eV apart. Aligned by the mean electrostatic potential, HSE06's valence-band top lies 0.27 eV below r²SCAN's, and its conduction-band bottom 0.44 eV above r²SCAN's, whose gap is 1.26 eV with the supercell's settings. These values leave out spin–orbit coupling, which hardly changes the ground state's gap. Unless it is said below, a deep level stays put while those edges move, so its depth changes by that edge's shift.", "The defect's levels aren't settled, since at a charge of 0 a run didn't finish or didn't settle.", "The study goes on without counting those runs of the defect, so none of the numbers below is settled. As the Fermi level rises through the gap, the defect's charge goes from +1 to 0, then −1. (+1/0) lies 0.76 eV above the valence-band top and 1.21 eV below the conduction-band bottom. (0/−1) lies 1.68 eV above the valence-band top and 0.30 eV below the conduction-band bottom. A missing state could only deepen the donor level.", "At a charge of +1, it has 2 Co at 2.27 to 2.34 Å and 4 La at 2.75 to 3.29 Å, where S had 2 Co at 2.29 Å and 4 La at 2.97 to 3.22 Å. At a charge of 0, with three unpaired electrons and 87% of the atoms' spin on two Co, it has 3 La at 2.72 to 2.91 Å, 6 O at 2.75 to 3.21 Å, 2 Co at 2.95 to 2.98 Å and 1 W at 3.26 Å, where S had 2 Co at 2.29 Å and 4 La at 2.97 to 3.22 Å (of which 1 La is now 3.37 Å away), and lies 0.8 Å off the site. At a charge of −1, it has 3 La at 2.65 to 2.86 Å, 6 O at 2.71 to 3.00 Å and 1 W at 3.02 Å, where S had 2 Co at 2.29 Å and 4 La at 2.97 to 3.22 Å (of which 1 La is now 3.30 Å away and 2 Co are now 3.24 to 3.27 Å away), and lies 1.0 Å off the site.", "Formation energy, not settled: 0.54 eV with the Fermi level in mid-gap (−0.23 eV at the valence-band top and 0.24 eV at the conduction-band bottom), under the conditions of growth that favour the defect most, with chemical potentials, counted from the elements at 0 K, of −4.32 eV for F and −1.02 eV for S, in equilibrium with elemental Co, solid LaF₃ from the Materials Project and solid La₂WO₆ from the Materials Project. Where the energy is below zero, the defect would form until it had moved the Fermi level.", "At a charge of 0 at least one starting structure didn't settle, or rearranged the whole cell, and is left out. The spin isn't settled, since with one unpaired electron the charge of 0 lies only about 0.10 eV higher than with three."], "on_the_method": {"known_error": "Twenty donors' levels were 0.15 eV from measured ones on average, but the seven deeper than 0.1 eV were 0.4 off and the worst 1.4; formation energies were 0.5 eV off for Schottky and Frenkel pairs, nearly all in halides, and a like calculation of neutral oxygen vacancies was 0.8 eV off."}}, "run_times": {"this_property": ["Our DFT code, HSE06 single point with band energies (28 atoms, 45 k-points, bands at 3 k-points): 6.4 min on 16 vCPUs (AMD EPYC).", "Our DFT code, r²SCAN single point with band energies (28 atoms, 54 k-points, bands at 4 k-points): 25 s on 4 vCPUs (AMD EPYC).", "Our DFT code, r²SCAN DFPT Γ-point phonons, permittivity and Born charges with their ground state (28 atoms, 96 k-points, further k-points of its own for the field's response): 2.5 min on 16 vCPUs (AMD EPYC).", "pydefect, finite-size charge corrections, 9 runs: 2 to 3 s each on 4 vCPUs, summing to 22 s.", "Its runs, timed or not, include those on the perfect crystal, and any on an element, but not those behind its hull of competing phases."]}}